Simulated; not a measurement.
{"formula": "BaEuAg2P2", "space_group": "P-3m1", "property": "band gap", "method": {"name": "HSE06, without phonons or spin–orbit coupling", "program": "our DFT code", "known_error": "In our tests on three rock-salt chalcogenides of divalent europium, HSE06's gap was 1 to 1.5 eV narrower than the measured one, and we have no test on its other compounds."}, "notes": ["The least direct gap is taken within one spin.", "With divalent europium this gap depends on the code: VASP's is usually about 0.3 eV narrower than our DFT code's.", "HSE06 with spin–orbit coupling isn't set up here for magnets.", "The remaining notes are on the crystal's structure and ground state.", "r²SCAN can make the volume of a compound of divalent Eu 5% too small.", "r²SCAN can choose the wrong magnetic order in a metal."], "caution": "The crystal's structure or ground state is in some doubt; see the notes after the results.", "structure": {"cell": {"a": 4.437, "c": 8.477}, "sites": [["Ba", "1a", 0, 0, 0], ["Eu", "1b", 0, 0, 0.5], ["Ag", "2d", "1/3", "2/3", 0.2721], ["P", "2d", "1/3", "2/3", 0.7313]], "relaxed_in": "r²SCAN", "starting_structure": "a calculated one from the Open Quantum Materials Database"}, "values": {"band_gap_eV": 0.37, "gap_type": "indirect", "valence_top_at": "Γ", "conduction_bottom_at": "M", "least_direct_gap_eV": 0.74, "least_direct_gap_at": "Γ", "band_gap_with_spin_orbit_eV": null}, "ground_state": {"method": "r²SCAN", "program": "our DFT code", "energy_above_hull_meV_per_atom": 1, "band_gap_eV": 0.0, "magnetic_order": "ferromagnetic", "kind_of_order_is_decided_in_this_method": false}, "notes_on_the_results": {"notes": ["Both edges belong to the majority spin.", "The remaining notes are on the crystal's structure and ground state.", "The magnetic order is undecided, since the lowest states are too close to rank with confidence.", "r²SCAN puts europium's filled 4f states too high, which often closes a gap, and then makes its magnetic order unreliable. In that functional the crystal's electrons nearly fill whole bands, so the real one may well be a semiconductor."]}, "run_times": {"this_property": ["Our DFT code, HSE06 single point with band energies, 3 runs (6 atoms, 144 k-points, spin-polarised): from 48 s to 91 s (both of those: bands at 2 k-points) on 16 vCPUs (Intel Xeon), summing to 3.5 min.", "Our DFT code, PBEsol+U single point, 2 runs (6 atoms, 36 k-points, spin-polarised): 9 to 11 s each on 4 vCPUs (Intel Xeon).", "Our DFT code, PBEsol+U search for the lowest filling of the orbitals (6 atoms, 36 k-points, spin-polarised, light settings): 18 s on 4 vCPUs (Intel Xeon).", "Together these used 58 vCPU-minutes."]}}